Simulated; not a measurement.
{"formula": "Ba2V(BO3)2", "space_group": "C2/m", "property": "magnetic ordering temperature, exchange couplings and magnons", "method": {"name": "r²SCAN+U (U = 1 eV on V) fit to collinear orders' energies, with a classical Monte Carlo", "program": "The DFT code and UppASD 6.0.2", "known_error": "On oxides and fluorides with a U it was mostly too low, and came within a quarter of the measured ordering temperature for 7 of 9 in our first test but only 1 of 11 in a second, where it gave 0.1 to 2 times the measured one, and it was far too high for a ferromagnetic iodide."}, "notes": ["These values belong to the calculated collinear order, which may well not be the real one, and another order would have others.", "The couplings are from the energies of collinear orders, with the relaxed crystal held. 10 runs were made, in cells of up to 22 atoms. The k-meshes have 30 to 40 points.", "They are fitted to E = −Σ J e·e over pairs of unit vectors, so a positive J favours parallel spins. There are 5 couplings, out to 8.3 Å, which take in those of longer bonds. They have as many terms as there are energies, so nothing tests the fit.", "The model leaves out anisotropy, which can hold a collinear order against a small gain.", "The Curie–Weiss temperature is much rougher than an ordering temperature, and can have the wrong sign where couplings compete.", "A coupling's neighbours are the number of such pairs that an atom of its first site has, on average.", "With the same couplings, quantum spins S would have mean-field and Curie–Weiss temperatures (S + 1)/S times as large as these classical ones.", "With a U the couplings and magnons may still be too strong. Classical spins order too low, which can hide that in the temperature.", "The remaining notes are on the crystal's structure and ground state.", "In our tests on oxides, the gap in r²SCAN with a U missed measured ones by 0.5 eV on average, and was about as often too wide as too narrow.", "r²SCAN+U can choose the wrong magnetic order, or give one to a crystal that really has none."], "caution": "Some of these results are doubtful; see the notes after them.", "values": {"neel_temperature_K": null, "mean_field_temperature_K": null, "curie_weiss_temperature_K": -6.8, "model_keeps_the_order": false, "magnon_bandwidth_meV": null, "mean_spins_with_what_they_induce_μB": {"V": 3.0}, "chief_couplings": [{"pair": "V–V", "distance_Å": 5.35, "neighbours": 2, "spins": "opposed", "J_meV": -0.53}, {"pair": "V–V", "distance_Å": 5.41, "neighbours": 4, "spins": "half opposed", "J_meV": 0.03}, {"pair": "V–V", "distance_Å": 6.34, "neighbours": 2, "spins": "opposed", "J_meV": -0.22}, {"pair": "V–V", "distance_Å": 6.41, "neighbours": 4, "spins": "half opposed", "J_meV": -0.09}, {"pair": "V–V", "distance_Å": 8.3, "neighbours": 4, "spins": "parallel", "J_meV": 0.0}]}, "structure": {"cell": {"a": 9.407, "b": 5.352, "c": 6.343, "beta": 118.47}, "sites": [["Ba", "4i", 0.2168, 0, 0.6785], ["V", "2a", 0, 0, 0], ["B", "4i", 0.4232, 0, 0.2323], ["O", "4i", 0.2654, 0, 0.1912], ["O", "8j", 0.0033, 0.2767, 0.2511]], "relaxed_in": "r²SCAN+U (U = 1 eV on V)", "starting_structure": "a calculated one from the Open Quantum Materials Database"}, "ground_state": {"method": "r²SCAN+U", "program": "dft", "energy_above_hull_meV_per_atom": 0, "magnetic_order": "antiferromagnetic"}, "notes_on_the_results": {"notes": ["All of one atom's couplings add up to: V +1.51 meV. In such a sum each counts as positive where it favours this order. In the model, parallel spins lie 1.6 meV per spin above this order, with the structure held.", "Cooled in UppASD, the model ends in a spiral or canted state, 0.01 meV per spin below this order. That gain is 1.8% of the cooled state's energy. In that state the V–V pairs at 6.41 Å that are parallel in this order have a mean cosine of −0.14, and the V–V pairs at 6.41 Å that are opposed in this order have a mean cosine of −0.11.", "In a classical Monte Carlo (UppASD) the cooled state orders at 2.8 K, against 5.9 K in mean field. Since that state isn't the collinear order that was calculated, neither of its temperatures is given as a value.", "The remaining notes are on the crystal's structure and ground state.", "The lowest calculated mixture of competing phases rests on the fitted energy of V, with which that metal's compounds are usually off by 0.1 eV for each of its atoms, and seldom by over 0.3. Alloys and other metal-rich compounds of V are left out in r²SCAN+U, and one of them might lower the mixture."]}, "run_times": {"this_property": ["r²SCAN+U single point, 4 runs (22 atoms, spin-polarised): from 8 s (36 k-points) to 13 s (40 k-points) on 16 vCPUs (AMD EPYC), summing to 42 s.", "r²SCAN+U single point, 6 runs (22 atoms, spin-polarised): from 22 s (30 k-points) to 29 s (36 k-points) on 4 vCPUs (AMD EPYC), summing to 2.5 min.", "UppASD, classical Heisenberg Monte Carlo temperature scan with the model's ground state (2 spins and 16 couplings per cell, supercells of some thousands of spins): 87 s on 16 vCPUs (Intel Xeon).", "Together these used 44 vCPU-minutes."]}}